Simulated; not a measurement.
{"step": "Ru(chd)(CO)3* → Ru(cyclo[CH2CHCHCHCHCH])(CO)3* + H*", "covered_by": "Ru*, 36 in the cell, or 22.3 a nm²", "abbreviations": {"chd": "1,3-cyclohexadiene, C6H8"}, "face": "RuAl(100)", "about": "Part of a network of reactions for the thermal atomic layer deposition of RuAl on itself. The slab was cut from the crystal at rev-vdW-DF2's lattice (a = 2.993 Å), and is 8.8 Å thick, with its lowest 57% of atoms held and Al outermost. In rev-vdW-DF2 it had the lowest surface energy of 8 endings of 5 low-index faces that aren't polar, each in its smallest cell, at chemical potentials midway between those of the film's equilibria with its two neighbouring solids. In rev-vdW-DF2's tests of this slab with Cl, CO and an adatom, a finer k-mesh than the energies' moved an energy of adsorption by up to 0.02 eV (0.9%), a wider cell (where the site was the same) by 0.02 eV (0.9%), and more held layers by 0.02 eV (1.2%), where the percentages are of those energies' mean size.", "method": "Plane-wave PAW DFT in our DFT code. rev-vdW-DF2 made the structures and vibrations, from starts that learned potentials proposed, and r²SCAN+rVV10, optB88-vdW and RPBE are single points on those structures. optB88-vdW is close kin to rev-vdW-DF2, so their agreement shows little. RPBE has no dispersion, so it binds large fragments too weakly, to the slab and to each other. A star marks what is adsorbed. Energies are electronic, with no zero-point energy unless they say so. PET-MAD ran with D3 dispersion. The slab is Al72Ru54, with its lowest 72 atoms held, in a cell of 1.61 nm² by 30 Å, with a dipole correction. Its k-mesh is 2×2 shifted for structures and 3×3 for energies, which are extrapolated from a Gaussian smearing of 0.2 eV. Each energy had a search for lower electronic states. rev-vdW-DF2's also tested for a magnet, and the other methods have spin only where it found one. In a bond or a structure the slab's atoms are marked (s) and the layer's (l), and z is from the slab's highest atom under the layer alone. Atoms count as bonded within 1.22 times the sum of their covalent radii plus 0.1 Å, and hollows of different stacking aren't told apart. Wavenumbers are with the slab held still, so by the reduced mass the stretch of a bond to one of its atoms is too low, by up to about half where that atom is much the lighter. The layer is held still too, so the stretch of a heavy atom's bond to one of its light atoms can be several times too low. The layer serves as the surface. Its atoms stay near their places in the lowest arrangement found in which all touch the slab, and none of the slab's moves by over about 1.8 Å. Each energy is taken against that layer alone. Whatever the equation names is added to the whole layer. Whether such a layer would form, or last at a process's temperature, isn't tested here. Each reactant and product is at its lowest found, in a cell of its own with the whole layer.", "the_layer_alone_in_rev-vdW-DF2": {"copies_by_their_bonds": {"Ru to 4 Al and 1 Ru": 18, "Ru to 1 Al": 10, "no bond to the slab": 8}, "contacts_of_bonding_length_between_copies": {"Ru–Ru": 124}}, "search": "The learned potential PET-MAD began 18 scans and 40 guesses with the bonds half made, and refined the lowest. DFT tried 3 of its lowest paths, and a lower one may exist. Moves between sites are taken to be faster than the step.", "known_errors": ["Against 15 barriers of small molecules on Ru, Rh, Ir and NiAl, derived from measurements (three are those of functionals that match molecular beams, one of them RPBE), the mean absolute error was 0.41 eV (46% of the mean size) in rev-vdW-DF2, 0.50 (55%) in r²SCAN+rVV10, 0.35 (39%) in optB88-vdW and 0.16 (18%) in RPBE. On average rev-vdW-DF2 put the 7 from the gas 0.56 eV (77%) too low, the 5 splittings on the surface 0.29 eV (31%) too low and the 3 recombinations 0.28 eV (22%) too high. In rev-vdW-DF2, 29 differences between them of over 0.2 eV (0.87 on average) were 58% off, and 86% had the right sign. So rev-vdW-DF2 missed our pass mark (0.2 eV and 25%, with differences under 50% off and 85% right in sign). RPBE met it. Trends between faces are barely tested. No measured case had a halogen, a precursor or a large ligand, or was on Mo or a silicide.", "In all 26 whole reactions that were checked against tabulated enthalpies (of metal halides, carbonyls and RuO₄), all four methods put the way from the gaseous precursor to the film too far uphill, by a mean 1.6 to 1.9 eV a molecule (47% to 57% of the mean size). Their spread doesn't show this error, and how it's shared among the steps is unknown.", "That check is of clean faces. Among spectators only two values were checked, water's binding among O on Ru and CO's barrier to burning among O on Rh (with 0.44 of a layer, against the measured 0.5), and the mean absolute error was 0.18 eV (20% of the mean size) in rev-vdW-DF2, 0.33 (37%) in r²SCAN+rVV10, 0.18 (21%) in optB88-vdW and 0.27 (30%) in RPBE. These are too few for a pass.", "A lower arrangement may exist. A fragment that is no step's reactant has seldom had such a start.", "Of 161 random states and tops on covered faces, a search twice as long from another seed found one lower by over 0.1 eV for 29 (18%), by 1.12 eV at most, and only a higher one for 25. It found one for 1 of the 2 that had none.", "In 14 random cases with no spin in the narrower cells, VASP's r²SCAN+rVV10 gave the saddles' heights over their two ends within 0.008 eV of this program's on average (1.0% of their mean size), and 0.04 eV at worst."], "outcome": "The top is a saddle that was converged on DFT's forces, with a negative curvature along its mode. DFT relaxations from its two sides gave the structures before and after it. Those could stop at 0.05 eV/Å, so either may be a shelf and no true minimum.", "top_above_the_reactants_eV": {"covered": {"rev-vdW-DF2": 0.19, "r²SCAN+rVV10": 0.29, "optB88-vdW": 0.34, "RPBE": 0.56, "range": "0.37 eV, 107% of their mean size (0.15 eV without RPBE)"}, "clean": {"rev-vdW-DF2": 0.97, "r²SCAN+rVV10": 1.05, "optB88-vdW": 0.98, "RPBE": 0.93}}, "top_above_the_free_molecule_eV": {"covered": {"rev-vdW-DF2": -5.23, "r²SCAN+rVV10": -5.15, "optB88-vdW": -4.78, "RPBE": -1.86, "range": "3.37 eV, 79% of their mean size (0.45 eV without RPBE)", "signs": "agree"}, "clean": {"rev-vdW-DF2": -0.54, "r²SCAN+rVV10": -0.46, "optB88-vdW": -0.7, "RPBE": 0.99}}, "rise_of_the_top_from_the_clean_face_eV": {"rev-vdW-DF2": -4.68, "r²SCAN+rVV10": -4.69, "optB88-vdW": -4.08, "RPBE": -2.85, "range": "1.84 eV, 45% of their mean size (0.61 eV without RPBE)", "signs": "agree"}, "rates": {"about": "By transition-state theory, at kT/h over the highest in free energy of the top and the two sides, with no tunnelling, diffusion or count of equivalent paths. Where two fragments meet, a constant is per site, and is to be multiplied by both coverages. The adsorbate's atoms vibrate harmonically on a rigid slab, with imaginary modes and those under 50 cm⁻¹ raised to that, which understates the entropy of what is loosely bound. They leave out the layer's own vibrations and the entropy of its arrangements. The products apart have no energy here, so no rise to them is counted.", "°C": [200, 300, 400], "forward": {"rev-vdW-DF2_zero_point_change_to_the_top_eV": -0.14, "rev-vdW-DF2_prefactor_over_the_top_at_300_°C_per_s": "3.0e+12", "log10_rate_constant_per_s": {"rev-vdW-DF2": [11.9, 12.0, 12.1], "r²SCAN+rVV10": [10.8, 11.2, 11.4], "optB88-vdW": [10.3, 10.7, 11.0], "RPBE": [7.9, 8.8, 9.4], "range": [4.0, 3.2, 2.7], "range_without_RPBE": [1.6, 1.3, 1.1]}}, "from_the_gas": {"about": "Of an ideal gas that is trapped at every collision, and then either leaves or takes this step, on 15 sites a nm².", "collisions_per_site_and_s_at_10_Pa": [5000.0, 4500.0, 4200.0], "log10_chance_per_collision": {"rev-vdW-DF2": [0.0, 0.0, 0.0], "r²SCAN+rVV10": [0.0, 0.0, 0.0], "optB88-vdW": [0.0, 0.0, 0.0], "RPBE": [0.0, 0.0, 0.0], "range": [0.0, 0.0, 0.0], "range_without_RPBE": [0.0, 0.0, 0.0]}}}, "in_rev-vdW-DF2": {"apart": {"Ru(chd)(CO)3*": "Ru to 5 Ru; C to 1 Ru (×4); H to 1 Ru; C to 3 Ru; O to 1 Ru"}, "along_the_path": {"before": {"eV_against_the_top_on_the_structures_mesh": 0.0, "parting_C8–H10_Å": 1.27, "bonded": "Ru to 5 Ru; C to 1 Ru (×5); H to 1 Ru; C to 3 Ru (×2); O to 1 Ru; O to 2 Ru"}, "top": {"eV_against_the_top_on_the_structures_mesh": 0.0, "parting_C8–H10_Å": 1.37, "bonded": "Ru to 5 Ru; C to 1 Ru (×5); H to 1 Ru; C to 3 Ru (×2); O to 1 Ru; O to 2 Ru"}, "after": {"eV_against_the_top_on_the_structures_mesh": -0.9, "parting_C8–H10_Å": 3.79, "bonded": "Ru to 5 Ru; C to 1 Ru (×5); H to 2 Ru; C to 3 Ru (×2); O to 1 Ru; O to 2 Ru"}}, "at_the_top": {"bonds_to_the_slab_Å": {"Ru1–Ru(l)": [2.58, 2.64, 2.72, 2.73, 2.74], "C2–Ru(l)": [2.11], "C4–Ru(l)": [2.25], "C6–Ru(l)": [2.32], "C8–Ru(l)": [2.29], "H10–Ru(l)": [1.74], "C14–Ru(l)": [2.16], "C16–Ru(l)": [2.19, 2.22, 2.24], "O17–Ru(l)": [2.12], "C18–Ru(l)": [2.1, 2.12, 2.17], "O19–Ru(l)": [2.28, 2.29]}, "own_bonds_Å": {"C2–C4": 1.48, "Ru1–C6": 2.46, "C4–C6": 1.46, "C6–C8": 1.48, "C8–H10": 1.37, "C8–C11": 1.52, "C2–C14": 1.5, "C11–C14": 1.52, "Ru1–C16": 2.15, "C16–O17": 1.3, "Ru1–C18": 2.35, "C18–O19": 1.33, "Ru1–C20": 1.88, "C20–O21": 1.16}, "bader_charge_e": -1.93, "bader_charges_e": {"Ru1": 0.44, "C2": -0.14, "C4": -0.11, "C6": -0.18, "C8": -0.07, "C11": 0.06, "C14": -0.14, "C16": 0.24, "O17": -1.05, "C18": 0.16, "O19": -1.04, "C20": 0.86, "O21": -1.12}, "work_function_eV": {"the_layer_alone": 5.03, "with_it": 4.69}, "moment_of_the_cell_μB": {"the_layer_alone": 4.89, "with_it": 1.36}, "wavenumbers_cm-1": "401i 51 58 107 124 134 147 151 156 179 215 257 268 284 299 306 337 362 388 395 397 426 435 461 476 508 525 533 553 597 683 759 813 818 827 880 900 950 978 1032 1042 1060 1077 1098 1135 1141 1163 1197 1247 1294 1301 1311 1341 1413 1656 1934 2620 2858 2936 2947 2951 2990 3027", "structure_Å": "Ru1 0.00 0.00 4.22; C2 2.56 -3.83 5.05; H3 2.45 -4.80 5.56; C4 1.39 -2.94 5.18; H5 0.52 -3.33 5.72; C6 1.62 -1.50 5.30; H7 0.79 -0.96 5.84; C8 2.96 -0.94 5.58; H9 2.90 -0.05 6.22; H10 3.69 -0.30 4.61; C11 4.00 -1.97 5.99; H12 3.80 -2.26 7.04; H13 5.01 -1.52 5.96; C14 3.92 -3.20 5.09; H15 4.69 -3.94 5.35; C16 -1.45 -1.51 3.76; O17 -2.45 -1.94 4.46; C18 1.84 1.36 3.67; O19 2.64 2.23 4.28; C20 -0.93 1.06 5.47; O21 -1.50 1.71 6.25; Ru(l) 0.44 -0.41 1.57; Ru(l) 0.41 -2.51 3.19; Ru(l) 2.52 -0.60 3.36; Ru(l) 0.15 2.09 2.61; Ru(l) -1.97 0.30 2.58; Ru(l) 2.37 -4.37 3.02; Ru(l) 4.42 -2.58 3.08; Ru(l) -1.85 -2.24 1.67; Ru(l) -4.05 -2.50 3.19; Ru(l) 2.50 1.44 1.61; Ru(l) 2.16 3.86 2.74; Ru(l) 4.49 1.38 3.27"}}, "notes": ["Ru(chd)(CO)3* is bound differently on the clean face (Ru to 1 Al; C to 1 Al; O to 1 Al (×2)), so the two faces' values are of unlike states.", "Past the top further bonds part, to give Ru(CO)3* + cyclo[CH2CHCHCHCHCH]* + H*, so the path doesn't end at the equation's products."], "doubts": ["Some of these results are doubtful; see the notes after them."], "notes_on_the_results": {"doubts": ["Ru(chd)(CO)3* moves distant atoms of the slab or the layer by up to 0.57 Å, so its energy may include a change of the face itself.", "Ru(chd)(CO)3* has a moment in r²SCAN+rVV10 and RPBE that differs from rev-vdW-DF2's by over 2 μB, so that energy may include the slab's own magnetism.", "Ru(chd)(CO)3* has a ring that lies on the surface, and holds its Ru by only one carbon, so it's well on the way to splitting.", "On PET-MAD 23 of 112 starts of Ru(chd)(CO)3* broke up, so it may split as it lands. Its state is only the lowest that stayed whole.", "The top has a moment in r²SCAN+rVV10 that differs from rev-vdW-DF2's by over 2 μB, so that energy may include the slab's own magnetism.", "The top had the program's warning on its electronic state: unconfirmed state.", "The layer alone has a moment in r²SCAN+rVV10 and RPBE that differs from rev-vdW-DF2's by over 2 μB, so that energy may include the slab's own magnetism."]}, "run_times": ["a search for a fragment's layers with the learned potential PET-MAD (164 atoms): 3,886 s on 16 vCPUs (AMD EPYC).", "anneals by molecular dynamics, and relaxations with a learned potential, and not DFT (162 atoms): 92 s on one shared H100.", "relaxations with a learned potential, and not DFT (162 atoms): 1 s on one shared H100.", "rev-vdW-DF2 relaxation of a slab in our DFT code, 4 runs (162 atoms): 983 to 1,100 s each on 16 vCPUs (AMD EPYC, Intel Xeon).", "rev-vdW-DF2 single point on a slab in our DFT code, with a search for lower electronic states, 3 runs (162 to 183 atoms): 1,925 to 6,547 s each on 32 vCPUs (Intel Xeon).", "a search for a fragment's poses with the learned potential PET-MAD (183 atoms): 2,666 s on 16 vCPUs (Intel Xeon).", "a search for a step's saddles with the learned potential PET-MAD (183 atoms): 2,116 s on 16 vCPUs (Intel Xeon).", "rev-vdW-DF2 search for a saddle and its ends in our DFT code, with the learned potential PET-MAD choosing the steps (183 atoms): 13,689 s on 16 vCPUs (AMD EPYC).", "r²SCAN+rVV10 single point on a slab in our DFT code, with a search for lower electronic states, 2 runs (162 to 183 atoms): 793 to 1,605 s each on 32 vCPUs (AMD EPYC).", "optB88-vdW single point on a slab in our DFT code, with a search for lower electronic states, 2 runs (162 to 183 atoms): 394 to 718 s each on 32 vCPUs (AMD EPYC, Intel Xeon).", "RPBE single point on a slab in our DFT code, with a search for lower electronic states, 2 runs (162 to 183 atoms): 288 to 647 s each on 32 vCPUs (AMD EPYC).", "rev-vdW-DF2 single point on a slab in our DFT code, with a search for lower electronic states (162 atoms): 804 s on 16 vCPUs (Intel Xeon).", "rev-vdW-DF2 force constants of an adsorbate by finite differences in our DFT code, 4 runs (183 atoms): 2,679 to 4,099 s each on 16 vCPUs (AMD EPYC)."]}